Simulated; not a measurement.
{"film": "amorphous In–Ga–Zn oxide (In:Ga:Zn = 2:3:1)", "defect": "an added water molecule", "series": "Water molecules in amorphous In–Ga–Zn oxide (In:Ga:Zn = 2:3:1), from site to site", "method": "Plane-wave PAW DFT in our DFT code, at the one k-point (¼, ¼, ¼) and at the film's own fixed lattice. r²SCAN found the structures, with the middle of a smooth cutoff at 330 eV in the searches and then at 540 eV. HSE06, DD-PBE0 and HISS are single points at those structures, at 510 eV. DD-PBE0 has 1/ε∞ = 0.282 of exact exchange, by the film's calculated ε∞, and HISS is a double range-separated hybrid. An even number of electrons was relaxed without spin, and then tested for a lower magnetic state in r²SCAN, but not in the hybrids. \"HSE06, relaxed\" is no single point, but has each structure converged again in HSE06. At each charge DFT relaxed starting structures about the site. Where a first round of those gave a form of the wanted sort, with an even number of electrons, a learned potential proposed more. The lowest form of that sort was taken, which needn't be the lowest in the cell. Where hops were searched, it then settled, step by step, into any lower minimum that it reaches with its charge kept, either over less than 0.2 eV or, if that minimum is no hop away, by a way no higher than its lowest hop. The film wasn't annealed about it. Only the neutral molecule was searched, whole or split into two hydroxyls. For those, each H in turn was also tried on every O within 6 Å of the chosen one, so they needn't be neighbours. The first starts lay within about 3.5 Å of the chosen O, and were followed wherever they relaxed to. No dispersion correction was added, which would lower a molecule's energy in the film. Its turning and rattling are treated as harmonic vibrations, which is crude in a wide void. A formation energy counts from the free molecule at rest. The edges are from a 2×2×2 mesh through Γ. Electrons that spread over more than a quarter of the atoms are the band's, and give no value. Atoms' charges and spins, lengths and harmonic wavenumbers are r²SCAN's, the last with all but the defect's own atoms held. A free energy adds the ideal gases, those atoms' modes and an O₂'s spin states, less the chosen O's three modes for each O of the film that those atoms include or replace, and no other change in the film's vibrations or edges. To see whether the glass itself had relaxed, each of r²SCAN's forms was undone and relaxed, which can miss a gain. A form one hop away wasn't, and may include one. It's the end of a hop that was recorded, and others may end lower. In, Ga and Zn count as bonded to O, F or N within 2.65, 2.35 and 2.5 Å, and to Cl within 0.35 more. Two anions are bonded within 2.1 Å, or 2.3 with Cl. A metal's count of O leaves out an added O₂. Its bond to O is broken or made if it passes that length by 0.15 Å on both sides. Coordinates are in Å from the middle of the defect's anions, or from the O that has most of a lone hole, as are a form's distances to the chosen site and to other forms. The film's change leaves out any atom that is added or taken out, with its bonds.", "film's_making": "The film is modelled by 8 cubic, periodic and stoichiometric cells of 174 atoms, with no surface and no hydrogen of their own. A learned potential cooled each from a melt, at 10 K/ps from 1,900 to 700 K, at no pressure. r²SCAN relaxed the cells to zero pressure, though a cube keeps a shear stress of about 1 GPa, and aged them: it put a vacancy (neutral, and +2) or a proton at each O, or a hydride beside each metal atom, relaxed, undid that and relaxed again, and kept any form that was over 0.04 eV lower with no O–O or metal–metal bond. A wider search can still find lower ones. A sputtered or ALD film isn't made so, and its structure may differ.", "known_errors": "At 30 sites of ten such defects in three compositions, r²SCAN's search was repeated with up to twice the starts and other random shakes. Of their 55 forms, 51 kept their energy within 0.05 eV. The other four differed by 0.3 to 0.5 eV (20 to 35% of r²SCAN's mean gap), two each way, so a search can miss a lower form. In cells four times as large, relaxed again in r²SCAN at the lower cutoff and with no new search, 55 formation energies moved by 0.13 eV, and 39 levels by 0.12 (root mean squares; both about 9% of that gap). Those of charged added O, of two holes and of two trapped electrons moved by up to 0.5. At the same structures, 16 r²SCAN levels differed in VASP by 0.04 eV, and 47 formation energies by 0.08 (root mean squares; 3 and 6% of that gap).", "lab_check": "No energy or level of this defect in an amorphous film was compared with a measurement, so those and their trends with composition are unchecked. In crystals, the enthalpies of making Zn(OH)₂, GaOOH and In(OH)₃ from their metals' oxides and water vapour were compared with measured ones, at 298 K and with r²SCAN's harmonic modes. HSE06's were 20% off (0.14 eV for each H₂O; a root mean square), within our bar of 0.2 eV, DD-PBE0's 19%, HISS's 18% and r²SCAN's 6%. HSE06's changes between metals were off by 97% of the measured changes (0.2 eV), which misses our bar of 50%, mostly as it binds GaOOH's water too weakly. The other hybrids' were about as far off, and r²SCAN's by 25%.", "cell": {"atoms": "In24 Ga36 Zn12 O102", "side_Å": 13.03, "film's_density_g/cm³": 5.81}, "site": "cell 1, site 120, an O that was chosen beside its cell's widest void", "cell's_gap_eV": {"r²SCAN": 1.36, "HSE06": 2.52, "DD-PBE0": 3.54, "HISS": 3.45, "HSE06, relaxed": 2.57}, "charges": [{"charge": "0", "starting_structures": "173", "it_is": "two hydroxyls", "its_anions": [{"atom": "O", "its_metals_(and_how_many_O_each_has)": "Ga at 2.03 Å (5 O), In at 2.29 Å (5 O), In at 2.57 Å (6 O)", "Bader_charge_e": -1.29}, {"atom": "O", "its_metals_(and_how_many_O_each_has)": "Zn at 2.08 Å (4 O), In at 2.16 Å (6 O), Ga at 2.28 Å (6 O)", "Bader_charge_e": -1.27}], "hydrogen": [{"nearest_O_Å": 0.982, "next_O_Å": 1.94, "between_those_O_Å": 2.91, "nearest_O's_metals": "Ga at 2.03 Å (5 O), In at 2.29 Å (5 O), In at 2.57 Å (6 O)", "other_H_Å": 6.601, "Bader_charge_e": 0.6}, {"nearest_O_Å": 0.979, "next_O_Å": 1.91, "between_those_O_Å": 2.81, "nearest_O's_metals": "Zn at 2.08 Å (4 O), In at 2.16 Å (6 O), Ga at 2.28 Å (6 O)", "other_H_Å": 6.601, "Bader_charge_e": 0.59}], "from_the_chosen_site_Å": 5.94, "film's_change": {"furthest_move": "O by 1.09 Å", "move_over_0.5_Å": "2 O", "bonds_broken": "2 Zn–O", "bonds_made": "1 In–O"}, "atoms_within_3.5_Å_xyz": "O -0.26 0.89 0.53; Ga -1.13 -0.75 0.51; In 0.69 1.08 -1.31; O -1.22 -0.56 -1.36; O -0.29 -1.29 2.20; In 0.30 1.36 2.51; O 2.10 0.35 2.09; O 1.83 -2.33 0.45; O 2.91 0.23 -0.97; O -2.84 -0.45 1.31; O -1.70 -2.68 0.26; O 1.70 2.68 -0.26; O 1.06 -0.07 -3.05; H 1.01 3.10 0.30; O -0.90 2.02 -2.47; H -1.79 -2.79 -0.71; In -0.40 -1.60 -3.00; Ga 1.10 -2.49 2.10", "its_own_atoms'_wavenumbers_cm⁻¹": [3462, 3412, 1105, 1012, 875, 824, 419, 416, 382, 326, 278, 228], "formation_energy_eV": {"r²SCAN": -0.98, "HSE06": -0.63, "DD-PBE0": -0.68, "HISS": -0.77, "HSE06, relaxed": -0.65}, "to_add_for_a_free_energy_eV": {"against": "0.01 bar of H₂O", "100 °C": 0.85}, "lowest_form_of_the_other_sort": {"it_is": "a whole molecule", "its_anions": [{"atom": "O", "its_metals_(and_how_many_O_each_has)": "Zn at 2.23 Å (6 O)", "Bader_charge_e": -1.29}], "hydrogen": [{"nearest_O_Å": 1.001, "next_O_Å": 1.56, "between_those_O_Å": 2.55, "nearest_O's_metals": "Zn at 2.23 Å (6 O)", "other_H_Å": 1.537, "Bader_charge_e": 0.63}, {"nearest_O_Å": 0.981, "next_O_Å": 1.76, "between_those_O_Å": 2.71, "nearest_O's_metals": "Zn at 2.23 Å (6 O)", "other_H_Å": 1.537, "Bader_charge_e": 0.61}], "from_the_chosen_site_Å": 2.5, "film's_change": {"furthest_move": "O by 0.31 Å"}, "its_own_atoms'_wavenumbers_cm⁻¹": [3387, 2984, 1702, 961, 749, 685, 349, 252, 202], "formation_energy_eV": {"r²SCAN": -0.49, "HSE06": -0.18, "DD-PBE0": -0.21, "HISS": -0.27, "HSE06, relaxed": -0.18}, "to_add_for_a_free_energy_eV": {"against": "0.01 bar of H₂O", "100 °C": 0.85}}}], "two_hydroxyls_over_the_whole_molecule_eV": {"r²SCAN": -0.49, "HSE06": -0.46, "DD-PBE0": -0.48, "HISS": -0.5, "HSE06, relaxed": -0.46}, "note_on_the_runs": "A run of rough relaxations has up to four, with the time of all and the steps of the longest.", "run_times": ["rough r²SCAN relaxations of a search, in our DFT code, 46 runs (174 to 177 atoms): 108 to 2,127 s each on 4 vCPUs (AMD EPYC, Intel Xeon).", "relaxations with a learned potential, and not DFT (177 atoms): 7 s on one shared H100.", "r²SCAN relaxation and single point, in our DFT code, 2 runs (177 atoms): 205 to 576 s each on 8 vCPUs (AMD EPYC, Intel Xeon).", "single points in HSE06, DD-PBE0, HISS, with the search for lower states, in our DFT code, 2 runs (177 atoms): 41 to 62 s each on one H100.", "HSE06 relaxation and single point, in our DFT code, 2 runs (177 atoms): 24 to 26 s each on one H100.", "r²SCAN force constants by finite differences, in our DFT code, 3 runs (174 to 177 atoms): 220 to 754 s each on 8 vCPUs (AMD EPYC).", "the molecule H₂O in each method, with its modes, in our DFT code (3 atoms): 160 s on 8 vCPUs (AMD EPYC).", "rough r²SCAN relaxations of a search, in our DFT code (174 atoms): 13 s on one H200.", "r²SCAN relaxation and single point, in our DFT code (174 atoms): 17 s on one H200.", "single points in HSE06, DD-PBE0, HISS, with the search for lower states, in our DFT code (174 atoms): 57 s on one H200.", "HSE06 relaxation and single point, in our DFT code (174 atoms): 25 s on one H200.", "single points in r²SCAN, HSE06, DD-PBE0, HISS, with the search for lower states, in our DFT code (174 atoms): 138 s on one H200.", "single points in HSE06, with the search for lower states, in our DFT code (174 atoms): 40 s on one H200."]}